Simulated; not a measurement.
{"formula": "RuSb2", "space_group": "Pnnm", "property": "sound speeds, the Debye temperature, and rough estimates of the thermal conductivity", "method": {"name": "Christoffel's equation for sound, starting from the crystal as relaxed in AM05", "program": "VASP 6.6.1", "run_in": "AM05", "by_quantity": ["Debye temperature, longitudinal speed of sound, transverse speed of sound: AM05, from the elastic constants"], "in_general": "The elastic constants, from strained cells in the ground state's own method, give the speeds and the Debye temperature. Cahill's model gives the conductivity of a glass, and Slack's formula a rough one for the crystal, with no scattering calculated and the anharmonicity guessed from Poisson's ratio. In our test on 51 measured crystals, with r²SCAN's elastic constants, Slack's was typically off by a factor of 2.6, either way. The ground state's own program gives the stresses. Our own scripts fit the elastic constants to them, and apply the published formulas."}, "values": {"longitudinal_sound_speed_of_a_polycrystal_in_km/s": 5.18, "shear_sound_speed_of_a_polycrystal_in_km/s": 3.05, "Debye_mean_of_the_sound_speeds_in_km/s": 3.34, "highest_sound_speed_in_any_direction_in_km/s": 5.89, "lowest_sound_speed_in_any_direction_in_km/s": 2.26, "acoustic_impedance_of_a_polycrystal_in_MRayl": 47.2, "Debye_temperature_from_the_elastic_constants_in_K": 361, "least_lattice_thermal_conductivity_at_300_K_by_Cahill's_model_in_W/(m_K)": 0.76, "lattice_thermal_conductivity_at_300_K_by_Slack's_formula_in_W/(m_K)": 23.9}, "structure": {"cell": {"a": 5.954, "b": 6.655, "c": 3.167}, "sites": [["Ru", "2a", 0, 0, 0], ["Sb", "4g", 0.1821, 0.3572, 0]], "relaxed_in": "AM05", "starting_structure": "a measured one from the Crystallography Open Database"}, "notes_on_the_results": {"notes": ["Sound, from the elastic constants by VASP's AM05: in a polycrystal 5.18 km/s lengthwise and 3.05 in shear, from a bulk modulus of 131 GPa, a shear modulus of 84.9 GPa and a density of 9.12 g/cm³. Its acoustic impedance is 47.2 MRayl.", "The three waves' speeds in km/s are 5.24, 3.68 and 3.22 along a; 5.78, 3.68 and 2.26 along b; 4.90, 3.22 and 2.26 along c. Over all directions they range from 2.26 to 5.89.", "Debye temperature: 361 K, from a mean speed of 3.34 km/s, which is over the single crystal's directions and weights the slowest waves most.", "Cahill's model gives 0.76 W/(m K) at 300 K for the conductivity that its lattice would have as a glass, which is roughly the least that it could have.", "Slack's formula gives 24 W/(m K) at 300 K, for 6 atoms in the primitive cell and a Grüneisen parameter of 1.43, which is only guessed from Poisson's ratio, 0.23. No scattering of phonons was calculated."]}, "run_times": {"this_calculation": ["The learned potential PET-OMat, finite-difference Hessian to precondition DFT's relaxation, 6 runs (6 atoms): 7 to 11 s each on 4 vCPUs, summing to 50 s.", "VASP, AM05 relaxation in a fixed cell for the elastic constants, 6 runs (6 atoms, 2,520 k-points): from 12 min (2 steps) to 37 min (3 steps) on 16 vCPUs, summing to 2.0 h.", "Together these used 32 vCPU-hours."]}}